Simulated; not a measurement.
{"reaction": "[GaH2(OiPr)]2 → 2 GaH2(OiPr)", "what": "Splitting the dimer of dihydrido(isopropoxo)gallium, in the gas", "ligands": {"OiPr": "isopropoxo"}, "about": "Each species is calculated as one uncharged molecule in vacuum, in its lowest form found, whatever its form in a real solid, liquid or vapour. Molecules are chosen to fill series, and some have never been made.", "series": ["Splitting the dimer of MH2(OiPr), in the gas", "Splitting the dimer of Ga(OiPr)Z2, in the gas", "Splitting the dimer of GaH2Z, in the gas"], "method": {"program": "The DFT code, in Gaussian basis sets, with all electrons and scalar relativity (X2C).", "structures": "Shapes, conformers and spins were searched with the learned potential OrbMol-v2. The lowest few of each spin were then relaxed in PBE0-D3(BJ), which also gave the harmonic vibrations. That used x2c-TZVPPall on C and H, and the energies' basis on other atoms.", "energies": "Single points on those structures, each with a search for lower electronic states, in x2c-TZVPPall (quadruple zeta from K on) with added diffuse functions, and with no counterpoise correction. Open shells are unrestricted, and so is a singlet where that lowers it. Each species has the spin that is lowest in ωB97M-V, which is the main method. ωB97M(2) is a double hybrid.", "CCSD(T)": "On restricted Hartree–Fock orbitals, in x2c-TZVPPall, plus MP2's change on going to x2c-QZVPPall with added diffuse functions. Hf to Hg instead have cc-pwCVTZ-PP and cc-pwCVQZ-PP, with core potentials. The valence is correlated, with any shells just under it, and the rest is frozen. It isn't extrapolated to a complete basis.", "thermal_terms": "An ideal gas at 1 bar, of rigid rotors with PBE0-D3(BJ)'s unscaled harmonic vibrations. The entropy of modes under about 100 cm⁻¹ is damped by Grimme's formula. Only one conformer counts, so entropies and free energies of floppy molecules are rough. All the methods share these terms, and the spin–orbit shift.", "charges_and_bond_orders": "Intrinsic charges and spin populations come from the DFT code's own form of intrinsic atomic orbitals, and bond orders are Wiberg–Mayer indices in similar orbitals.", "spin_orbit_coupling": "Only degenerate radicals' first-order lowering is counted, from their PBE0 orbitals, or for a free atom from the DFT code's built-in PBE atom."}, "check_against_measurements": "This reaction counts as unchecked, as the check had too few cases like it. On 20 measured enthalpies of splitting dimers (halides of Li, Na, K, Al, Ga, In, Sn and Fe, and Al2Me6), ωB97M-V is off by a mean of 5 kJ/mol (3.1%), and passes the marks that were set beforehand.", "check_of_the_search": "Of 139 random reactions that were searched again, with 2.5 times the effort and other random starts, 0 of 263 species and 2 of 32 saddles came out over 4 kJ/mol lower. The largest fall in a barrier was 41 kJ/mol (13%). The reaction enthalpies moved by a mean of 0.1 kJ/mol (0.04%). That leaves out 1 whose repeat hadn't ended.", "products_less_reactants": {"enthalpy_at_298_K_kJ_per_mol": {"ωB97M-V": 194.6, "PBE0-D3(BJ)": 188.5, "r²SCAN-D4": 195.0, "ωB97M(2)": 194.3, "CCSD(T)": 199.2}, "agreement": "The 5 values agree on its sign. They span 11 kJ/mol, or 5% of ωB97M-V's.", "its_parts_kJ_per_mol": {"ωB97M-V electronic energy": 202.5, "spin–orbit shift": 0.0, "PBE0-D3(BJ) zero-point energy": -9.3, "heating to 298 K": 1.4}, "PBE0-D3(BJ)_entropy_at_298_K_J_per_mol_K": 211, "ωB97M-V_Gibbs_energy_at_1_bar_kJ_per_mol": {"298 K": 132, "500 K": 88, "700 K": 44}, "D3(BJ)_dispersion's_part_of_PBE0's_value_kJ_per_mol": 21.1}, "ceilings_on_the_rate": {"method": "A rough ceiling, as no path was searched: the equilibrium constant, times the rate at which the two products would rejoin if every collision of hard spheres 5 Å across did so, and at most kT/h. A barrier to rejoining, a change of spin or the need to line up makes the real rate lower, perhaps by powers of ten. It's the forward rate alone, in the high-pressure limit, so a small molecule at a reactor's pressure can be far slower, and a surface far faster. The rates aren't checked against measurements, and an error of 10 kJ/mol changes one 8-fold at 300 °C. The methods share their entropies, whose error can be tenfold too, and isn't in the spread.", "200 °C": {"log10_of_the_rate_per_s": {"ωB97M-V": -0.9, "PBE0-D3(BJ)": -0.3, "r²SCAN-D4": -1.0, "ωB97M(2)": -0.9, "CCSD(T)": -1.4}, "spread_across_methods_in_powers_of_ten": 1.2, "in_ωB97M-V": {"set_by": "the products' parting", "ΔH_kJ_per_mol": 193, "log10_of_the_prefactor_of_exp(−ΔH/RT)_per_s": 20.3}}, "300 °C": {"log10_of_the_rate_per_s": {"ωB97M-V": 2.8, "PBE0-D3(BJ)": 3.4, "r²SCAN-D4": 2.8, "ωB97M(2)": 2.8, "CCSD(T)": 2.4}, "spread_across_methods_in_powers_of_ten": 1.0, "in_ωB97M-V": {"set_by": "the products' parting", "ΔH_kJ_per_mol": 191, "log10_of_the_prefactor_of_exp(−ΔH/RT)_per_s": 20.2}}, "400 °C": {"log10_of_the_rate_per_s": {"ωB97M-V": 5.4, "PBE0-D3(BJ)": 5.9, "r²SCAN-D4": 5.4, "ωB97M(2)": 5.5, "CCSD(T)": 5.1}, "spread_across_methods_in_powers_of_ten": 0.8, "in_ωB97M-V": {"set_by": "the products' parting", "ΔH_kJ_per_mol": 190, "log10_of_the_prefactor_of_exp(−ΔH/RT)_per_s": 20.2}}}, "species": [{"species": "[GaH2(OiPr)]2", "name": "dihydrido(isopropoxo)gallium dimer", "formula": "C6H18Ga2O2", "spin": "singlet", "starts_relaxed": {"by the learned potential": 64, "by DFT, until clearly higher": 2}, "in_PBE0-D3(BJ)": {"bonds_to_the_centre": [{"ligand": "H", "count": 4, "distances_Å": {"Ga–H": 1.551}, "bond_order": 0.92, "relaxed_force_constant_N_per_m": 228, "ligand's_intrinsic_charge_e": -0.17}, {"ligand": "OiPr", "count": 2, "binds": "bridging", "distances_Å": {"Ga–O": [1.947, 1.947]}, "sum_of_those_bonds'_orders": 1.0, "ligand's_intrinsic_charge_e": -0.33}], "angles_degrees": {"H–Ga–H": [128], "H–Ga–O": [109, 110], "O–Ga–O": [82]}, "distance_between_the_centres_Å": 2.946, "bond_order_between_the_centres": 0.03, "centre's_charge_e": {"intrinsic": 0.66, "Bader": 1.46}, "dipole_moment_D": 0.01, "highest_filled_level_eV": -7.48, "orbital_gap_eV": 7.22, "zero_point_energy_kJ_per_mol": 594.9, "entropy_at_298_K_J_per_mol_K": 506, "strongest_harmonic_infrared_bands_[cm⁻¹,km/mol]": [[613, 287], [700, 465], [991, 210], [1151, 220], [1988, 592]], "atoms_Å": "Ga 0.000 0.000 0.000; H -0.338 0.634 -1.375; H 0.620 0.692 1.242; C 2.709 -0.964 -1.609; C 1.617 -2.003 -1.473; C 2.183 -3.404 -1.374; O 0.851 -1.725 -0.303; H 2.289 0.040 -1.699; H 3.366 -0.991 -0.738; H 3.307 -1.152 -2.502; H 0.953 -1.945 -2.347; H 2.770 -3.643 -2.262; H 2.827 -3.489 -0.497; H 1.386 -4.147 -1.296; Ga -0.612 -2.868 0.284; H -0.277 -3.510 1.656; H -1.234 -3.558 -0.957; C -3.311 -1.906 1.909; C -2.223 -0.864 1.763; C -2.794 0.534 1.662; O -1.462 -1.143 0.590; H -2.887 -2.909 2.001; H -3.973 -1.885 1.041; H -3.905 -1.716 2.805; H -1.555 -0.917 2.633; H -3.377 0.775 2.552; H -3.444 0.614 0.788; H -2.000 1.280 1.576"}}, {"species": "GaH2(OiPr)", "name": "dihydrido(isopropoxo)gallium", "formula": "C3H9GaO", "spin": "singlet", "starts_relaxed": {"by the learned potential": 32, "by DFT, until clearly higher": 2}, "in_PBE0-D3(BJ)": {"bonds_to_the_centre": [{"ligand": "H", "count": 1, "distances_Å": {"Ga–H": 1.55}, "bond_order": 0.91, "relaxed_force_constant_N_per_m": 230, "ligand's_intrinsic_charge_e": -0.17}, {"ligand": "H", "count": 1, "distances_Å": {"Ga–H": 1.54}, "bond_order": 0.94, "relaxed_force_constant_N_per_m": 241, "ligand's_intrinsic_charge_e": -0.15}, {"ligand": "OiPr", "count": 1, "distances_Å": {"Ga–O": 1.774}, "bond_order": 0.91, "relaxed_force_constant_N_per_m": 377, "ligand's_intrinsic_charge_e": -0.42}], "angles_degrees": {"H–Ga–H": [131], "H–Ga–O": [114, 116]}, "centre's_charge_e": {"intrinsic": 0.74, "Bader": 1.38}, "dipole_moment_D": 1.06, "highest_filled_level_eV": -7.82, "orbital_gap_eV": 6.59, "zero_point_energy_kJ_per_mol": 292.8, "entropy_at_298_K_J_per_mol_K": 358, "strongest_harmonic_infrared_bands_[cm⁻¹,km/mol]": [[720, 138], [1163, 120], [1994, 114], [2040, 146], [3128, 103]], "atoms_Å": "Ga 0.000 0.000 0.000; H -0.885 -0.221 1.253; H -0.134 -0.554 -1.430; C 1.674 3.183 1.292; C 1.711 1.677 1.466; C 3.071 1.196 1.932; O 1.402 1.062 0.231; H 1.916 3.691 2.228; H 0.684 3.509 0.969; H 2.398 3.488 0.533; H 0.964 1.396 2.225; H 3.830 1.450 1.189; H 3.346 1.658 2.882; H 3.072 0.112 2.062"}}], "notes_on_the_results": {"remarks": ["The dimer is bridged by 2 OiPr."]}, "run_times": ["search over shapes, conformers and spins, with the learned potential OrbMol-v2, 2 runs (14 to 28 atoms): 88 to 196 s each on 4 vCPUs (AMD EPYC, Intel Xeon).", "PBE0-D3(BJ) relaxations and vibrations, in the DFT code (28 atoms): 304 s on 16 vCPUs (AMD EPYC).", "single points in four functionals, with PBE0's charges and bond orders, in the DFT code (28 atoms): 117 s on 16 vCPUs (AMD EPYC).", "PBE0-D3(BJ) relaxations and vibrations, in the DFT code (14 atoms): 188 s on 4 vCPUs (AMD EPYC).", "single points in four functionals, with PBE0's charges and bond orders, in the DFT code (14 atoms): 104 s on 4 vCPUs (AMD EPYC).", "CCSD(T) in a triple-zeta basis, and MP2 in a quadruple-zeta one, in the DFT code (28 atoms): 44 s on one H200.", "CCSD(T) in a triple-zeta basis, and MP2 in a quadruple-zeta one, in the DFT code (14 atoms): 70 s on 16 vCPUs (AMD EPYC)."]}